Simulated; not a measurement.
{"formula": "ZrP2O6F2", "space_group": "P-3m1", "property": "band gap under pressure", "method": {"name": "r²SCAN+rVV10, from cells of slightly less and more volume with the shape and atoms relaxed, at 0 K", "program": "dft", "known_error": "In our tests of r²SCAN on nine mostly stiff crystals without moments, the gap's dE/d ln V was on average 1.0 eV from the measured one and its dE/dP 7 meV per GPa, though a soft crystal's error per GPa can be many times that."}, "notes": ["Its molecules, chains or layers are only weakly bound to one another, so the modulus, and any slope per GPa, is rough.", "The remaining notes are on the crystal's structure and ground state.", "The gap in r²SCAN+rVV10 is typically 20 to 30% too narrow, by our tests."], "caution": "Some of these results are doubtful; see the notes after them.", "values": {"gap_slope_with_pressure_meV_per_GPa": -22.5, "gap_slope_with_log_volume_eV": 0.37, "least_direct_gap_slope_with_log_volume_eV": 0.37, "hydrostatic_bulk_modulus_GPa": 16.3}, "structure": {"cell": {"a": 5.464, "c": 5.695}, "sites": [["Zr", "1a", 0, 0, 0], ["P", "2d", "1/3", "2/3", 0.2771], ["O", "6i", 0.1796, 0.8204, 0.2067], ["F", "2d", "1/3", "2/3", 0.549]], "relaxed_in": "r²SCAN+rVV10", "starting_structure": "a calculated one, made by putting other elements into a structure from the Materials Project or the Crystallography Open Database and relaxing it with the learned potential PET-OMat"}, "ground_state": {"method": "r²SCAN+rVV10", "program": "dft", "energy_above_hull_meV_per_atom": 0, "band_gap_eV": 4.8, "magnetic_order": "none"}, "notes_on_the_results": {"notes": ["With 2% less and more volume (steps of 0.02 in ln V), and the shape and atoms relaxed, the pressure changes by +0.34 and −0.32 GPa, which is a bulk modulus of 16.3 GPa. Each 1% of volume changes a by −0.02% and c by 1.03%.", "The r²SCAN+rVV10 gap changes by −8 meV when squeezed and by +6 meV when stretched, so dE/d ln V is 0.37 eV and dE/dP is −22.5 meV per GPa.", "The gap stays direct, so the least direct gap has nearly the same slope.", "A slope of under 1 eV in the volume is within the method's error, so even its sign is unsure.", "The remaining notes are on the crystal's structure and ground state.", "The crystal's relaxation moved far from the starting structure."]}, "run_times": {"this_property": ["r²SCAN+rVV10 relaxation in a fixed cell, 5 runs (11 atoms, 336 k-points): from 6 s (1 step) to 10 s (3 steps) on 16 vCPUs (AMD EPYC), summing to 43 s.", "r²SCAN+rVV10 single point with band energies, 3 runs (11 atoms): from 8 s (100 k-points, bands at 24 k-points) to 9 s (72 k-points, bands at 44 k-points) on 4 vCPUs (AMD EPYC), summing to 25 s.", "Together these used 13 vCPU-minutes."]}}